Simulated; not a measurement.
{"formula": "NaGd2OsO6", "space_group": "P2_1/c", "property": "electric field gradients and quadrupole couplings", "method": {"name": "r²SCAN", "program": "dft", "known_error": "These runs use the DFT code's usual PAW data, as the ground state did."}, "notes": ["The gradients are for atoms at rest. Vzz is the tensor's principal value of largest size. A coupling is the size of eQVzz/h, for the isotope's tabulated quadrupole moment Q (Stone, IAEA, INDC(NDS)-0833, 2021). A site's number counts its element's sites in the structure's order.", "Spin–orbit coupling is left out, which can move the gradients at and beside Gd and Os. In our tests it moved some heavy elements' by next to nothing, and Bi's in Bi₂Se₃ by over half.", "The gradient at Gd is less sure than the known error says: in our tests on three metals, Gd's was 0.4 to 1.6 times the measured one.", "We haven't compared a gradient at Os with measurement, so the known error doesn't cover it.", "The gradients are those of the magnetic state, whose order, uneven filling of the orbitals or slight distortion can give a site a gradient or an asymmetry that the structure's symmetry forbids. Where it makes a site's atoms differ, the largest is given. An NQR line leaves out the hyperfine field of that order, which would split it.", "The gradient at Os depends on how its open d shell is filled, which spin–orbit coupling, left out here, can change. In our tests on four salts of Fe with nearly degenerate d orbitals, the splittings were mostly 1.6 to 3 times too large.", "The remaining notes are on the crystal's structure and ground state.", "With spin–orbit coupling a gap in r²SCAN is usually too narrow, so it needn't be nearer the real one than the gap without.", "The magnetic orders were compared without spin–orbit coupling, which is strong on Os, and can change which is lowest.", "r²SCAN can choose the wrong magnetic order, or give one to a crystal that really has none."], "caution": "Some of these results are doubtful; see the notes after them.", "values": {"sites": {"Na": {"Vzz_1e21_V_per_m2": -0.52, "asymmetry": 0.99, "isotope": "23Na", "quadrupole_coupling_size_MHz": 1.31, "highest_NQR_line_MHz": 0.755}, "Gd": {"Vzz_1e21_V_per_m2": -18.5, "asymmetry": 0.75, "isotope": "155Gd", "quadrupole_coupling_size_MHz": 567, "highest_NQR_line_MHz": 309}, "Os": {"Vzz_1e21_V_per_m2": 4.64, "asymmetry": 0.6, "Vzz_axis": "towards a neighbouring O", "isotope": "189Os", "quadrupole_coupling_size_MHz": 96.4, "highest_NQR_line_MHz": 51.0}, "O1": {"Vzz_1e21_V_per_m2": 4.6, "asymmetry": 0.68, "isotope": "17O", "quadrupole_coupling_size_MHz": 2.85, "highest_NQR_line_MHz": 0.795}, "O2": {"Vzz_1e21_V_per_m2": 5.85, "asymmetry": 0.62, "isotope": "17O", "quadrupole_coupling_size_MHz": 3.62, "highest_NQR_line_MHz": 1.02}, "O3": {"Vzz_1e21_V_per_m2": 5.56, "asymmetry": 0.28, "isotope": "17O", "quadrupole_coupling_size_MHz": 3.44, "highest_NQR_line_MHz": 1.02}}}, "structure": {"cell": {"a": 5.435, "b": 5.848, "c": 9.478, "beta": 123.8}, "sites": [["Na", "2a", 0, 0, 0], ["Gd", "4e", 0.2206, 0.0732, 0.745], ["Os", "2d", 0.5, 0, 0.5], ["O", "4e", 0.1485, 0.1727, 0.4452], ["O", "4e", 0.2612, 0.7166, 0.4226], ["O", "4e", 0.4042, 0.0604, 0.2706]], "relaxed_in": "r²SCAN", "starting_structure": "a calculated one from the Open Quantum Materials Database"}, "ground_state": {"method": "r²SCAN", "program": "dft", "energy_above_hull_meV_per_atom": 0, "magnetic_order": "antiferromagnetic", "kind_of_order_is_decided_in_this_method": false}, "notes_on_the_results": {"notes": ["By Löwdin's projections in the DFT code, Os's d orbitals hold 5.72 electrons, and dxy + dx²−y² − (dxz + dyz)/2 − dz² is 0.00, with z along the axis of Vzz. These counts move charge from anions to cations, so they compare only between sites with like neighbours, and to about 0.03 electron. A positive imbalance makes Vzz more positive, but uneven p orbitals, which aren't counted, often outweigh it.", "Where the asymmetry is near 1, Vzz's sign and axis say little.", "The remaining notes are on the crystal's structure and ground state.", "The ground state's band edges weren't searched for again with spin–orbit coupling, so its gap with that may be too wide.", "Without a U, the gap in r²SCAN of a compound with moments on an open d shell can be several times too narrow."]}, "run_times": {"this_property": ["r²SCAN single point with electric field gradients (40 atoms, 80 k-points, spin-polarised): 1.7 min on 16 vCPUs (Intel Xeon).", "r²SCAN single point (40 atoms, 80 k-points, spin-polarised): 2.3 min on 16 vCPUs (Intel Xeon).", "Together these used 64 vCPU-minutes."]}}